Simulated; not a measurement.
{"formula": "Sr2Cu4SnAs3", "space_group": "P-4m2", "property": "relaxed structure and formation energy", "method": {"name": "r²SCAN", "program": "dft", "known_error": "On compounds other than oxides and halides in our tests, it missed measured formation enthalpies by 0.06 eV per atom and volumes by 1.6% on average. Its competing phases and elements may have used any of our builds. Put on one zero, their energies agreed within 0.13 meV per atom in nine of ten, but about one magnetic run in fifty ended in another state."}, "notes": ["A learned potential took the relaxation's first steps, and DFT finished it. No distortion of lower symmetry was looked for, except any that an order of spins or orbitals brings, so the crystal may be unstable against one.", "The values with spin–orbit coupling rest on a further run, with no atom moved. All the others leave it out.", "The hull is built from a list of measured and predicted phases of these elements, in the same method. Most of those were relaxed by a learned potential and then loosely by DFT, which in a few left the potential's cell as it was.", "In our tests the cohesive energies of 22 transition metals missed by 0.4 eV per atom on average, and a compound carries its elements' errors in proportion.", "The states at the Fermi level are averaged over about 0.1 eV.", "A label such as Cu1 counts that element's sites, in the structure's order.", "Our list of phases has no other structure of this formula, so none was compared.", "r²SCAN puts grey tin, the reference for Sn, about 0.1 eV per atom too far below white tin, the metal (against the real difference in Mehl et al., arXiv:2010.07168). So a metal's formation energy can be about 0.1 eV too high for each Sn atom, as our fit to measured intermetallics also finds, with a wide scatter. That changes its energy above the hull only where elemental Sn is a competing phase."], "values": {"formation_energy_eV_per_atom": -0.559, "energy_above_hull_meV_per_atom": 35, "cohesive_energy_eV_per_atom": 3.66, "band_gap_eV": 0.0, "states_at_fermi_level_per_eV_per_atom": 0.32, "unenhanced_sommerfeld_coefficient_mJ_per_K2_per_mol_of_atoms": 0.76, "density_g_per_cm3": 6.62, "volume_Å3_per_atom": 19.4, "magnetic_order": "none", "formation_energy_with_spin_orbit_eV_per_atom": -0.558, "band_gap_with_spin_orbit_eV": 0.0, "states_at_fermi_level_with_spin_orbit_per_eV_per_atom": 0.32, "dimensions_of_bonding": 3, "is_polar": false, "nearest_neighbours_Å": {"Cu–As": 2.41, "Cu–Sn": 2.62, "Sr–As": 3.24}, "neighbours": {"Sr": "6 As (4 at 3.24 and 2 at 3.53 Å), 8 Cu (4 at 3.26 and 4 at 3.30 Å) and 2 Sn at 3.53 Å [1 more As at 3.78 Å]", "Cu1 and Cu2": "4 As at 2.53 Å, 4 Cu at 3.04 Å and 4 Sr at 3.26 Å [CuAs₄ tetrahedron, angles 106 to 116°]", "Cu3": "3 As (1 at 2.41 and 2 at 2.62 Å) and 2 Sn at 2.62 Å [CuAs₃, flat, with angles of 110 and 125°]", "Sn": "4 Cu at 2.62 Å, 4 As at 3.04 Å and 4 Sr at 3.53 Å", "As1": "4 Cu at 2.62 Å, 4 Sn at 3.04 Å and 4 Sr at 3.53 Å [distorted AsCu₄Sn₄Sr₄ cuboctahedron]", "As2": "5 Cu (1 at 2.41 and 4 at 2.53 Å) and 4 Sr at 3.24 Å"}, "lowest_mixture_of_other_formulas": [{"formula": "SrCuAs", "space_group": "P6_3/mmc", "share_of_atoms": 0.3, "formation_energy_eV_per_atom": -0.944, "structure_is_from": "the Materials Project"}, {"formula": "SrCu2As2", "space_group": "P4/nmm", "share_of_atoms": 0.25, "formation_energy_eV_per_atom": -0.609, "structure_is_by_analogy": true}, {"formula": "SrSn2As2", "space_group": "R-3m", "share_of_atoms": 0.25, "formation_energy_eV_per_atom": -0.633, "structure_is_from": "the Materials Project"}, {"formula": "Cu", "share_of_atoms": 0.2}], "energy_above_that_mixture_meV_per_atom": 35}, "structure": {"cell": {"a": 4.297, "c": 10.509}, "sites": [["Sr", "2g", 0, 0.5, 0.2329], ["Cu", "1a", 0, 0, 0], ["Cu", "1b", 0.5, 0.5, 0], ["Cu", "2g", 0, 0.5, 0.6434], ["Sn", "1c", 0.5, 0.5, 0.5], ["As", "1d", 0, 0, 0.5], ["As", "2g", 0, 0.5, 0.8731]], "relaxed_in": "r²SCAN", "before_relaxation": {"source": "a calculated one from the Alexandria database", "space_group": "P-4m2", "cell": {"a": 4.328, "c": 10.626}, "sites": [["Sr", "2g", 0, 0.5, 0.2327], ["Cu", "1a", 0, 0, 0], ["Cu", "1b", 0.5, 0.5, 0], ["Cu", "2g", 0, 0.5, 0.6449], ["Sn", "1c", 0.5, 0.5, 0.5], ["As", "1d", 0, 0, 0.5], ["As", "2g", 0, 0.5, 0.8738]]}}, "notes_on_the_results": {"notes": ["Through its 6 As, Sr shares faces with 2 Sr, edges with 2 Sr, 9 Cu and 2 Sn, and corners with 8 Sr (Sr–As–Sr 129 to 140°), 10 Cu and 4 Sn. Through their 4 As, Cu1 and Cu2 each share edges with 4 Sr and 4 Cu, and corners with 8 Sr and 8 Cu (Cu–As–Cu 116 to 122°). Through its 3 As, Cu3 shares edges with 5 Sr and 2 Sn, and corners with 2 Sr, 10 Cu (Cu–As–Cu 109 to 122°) and 4 Sn. Through its 4 As, Sn shares edges with 4 Sr, 4 Cu and 4 Sn, and corners with 8 Sr, 8 Cu and 4 Sn (Sn–As–Sn 180°).", "The formation energy is relative to fcc Sr (ferromagnetic in r²SCAN, unlike the real metal; the moments lower that metal by about 8 meV per Sr atom), fcc Cu, grey Sn and black As (not its usual form).", "No lower state came from starting with parallel spins."]}, "run_times": {"relaxation_and_ground_state": ["The learned potential PET-MAD, first guess at the structure, which DFT may not use (10 atoms): 9 s on 4 vCPUs (AMD EPYC).", "r²SCAN single point, 5 runs (10 atoms): from 14 s (192 k-points, light settings) to 26 s (432 k-points) on 4 vCPUs (AMD EPYC), summing to 1.7 min.", "r²SCAN relaxation (10 atoms, 196 k-points, 5 steps): 28 s on 4 vCPUs (AMD EPYC).", "r²SCAN relaxation (10 atoms, 432 k-points, 4 steps): 14 s on 16 vCPUs (AMD EPYC).", "r²SCAN single point with band energies (10 atoms, 256 k-points, bands at 115 k-points): 16 s on 16 vCPUs (Intel Xeon).", "r²SCAN single point with density of states (10 atoms, 147 k-points, 1,176-point k-mesh for the density of states): 11 s on 16 vCPUs (Intel Xeon).", "r²SCAN+SOC single point with density of states (10 atoms, 147 k-points, 1,176-point k-mesh for the density of states): 54 s on 16 vCPUs (AMD EPYC).", "Together these used 35 vCPU-minutes."]}}